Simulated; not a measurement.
{"formula": "ZrPdGa2", "space_group": "Pnma", "property": "relaxed structure and formation energy", "method": {"name": "r²SCAN", "program": "dft", "known_error": "On alloys and other crystals with few anions or none in our tests, it missed measured formation enthalpies by 0.05 eV per atom and volumes by 1.5% on average. Its competing phases and elements may have used any of our builds. Put on one zero, their energies agreed within 0.13 meV per atom in nine of ten, but about one magnetic run in fifty ended in another state."}, "notes": ["A learned potential took the relaxation's first steps, and DFT finished it. No distortion of lower symmetry was looked for, except any that an order of spins or orbitals brings, so the crystal may be unstable against one.", "The hull is built from a list of measured and predicted phases of these elements, in the same method. Most of those were relaxed by a learned potential and then loosely by DFT, which in a few left the potential's cell as it was.", "In our tests the cohesive energies of 22 transition metals missed by 0.4 eV per atom on average, and a compound carries its elements' errors in proportion.", "The states at the Fermi level are averaged over about 0.1 eV.", "A label such as Ga1 counts that element's sites, in the structure's order.", "The formation energy is relative to ω-Zr (lower in r²SCAN than its usual form), fcc Pd (ferromagnetic in r²SCAN, unlike the real metal; the moments lower that metal by about 10 meV per Pd atom) and α-Ga."], "values": {"formation_energy_eV_per_atom": -0.73, "energy_above_hull_meV_per_atom": 0, "cohesive_energy_eV_per_atom": 4.6, "band_gap_eV": 0.0, "states_at_fermi_level_per_eV_per_atom": 0.14, "unenhanced_sommerfeld_coefficient_mJ_per_K2_per_mol_of_atoms": 0.33, "density_g_per_cm3": 8.4, "volume_Å3_per_atom": 16.67, "magnetic_order": "none", "dimensions_of_bonding": 3, "is_polar": false, "nearest_neighbours_Å": {"Pd–Ga": 2.54, "Zr–Ga": 2.85}, "neighbours": {"Zr": "9 Ga (7 at 2.85 to 2.92 and 2 at 3.39 to 3.59 Å), 5 Pd (1 at 2.99, 2 at 3.06 and 2 at 3.24 Å) and 2 Zr at 3.58 Å", "Pd": "5 Ga at 2.54 to 2.62 Å, 2 Pd at 2.92 Å and 5 Zr (1 at 2.99, 2 at 3.06 and 2 at 3.24 Å) [cuboctahedron]", "Ga1": "2 Pd at 2.54 and 2.58 Å, 3 Ga (1 at 2.63 and 2 at 2.64 Å) and 4 Zr (2 at 2.85 and 2 at 2.90 Å)", "Ga2": "3 Pd (2 at 2.57 and 1 at 2.62 Å), 3 Ga (1 at 2.63 and 2 at 2.64 Å) and 4 Zr (1 at 2.87, 2 at 2.92 and 1 at 3.39 Å)"}, "lowest_mixture_of_other_formulas": [{"formula": "Zr3Ga5", "space_group": "Cmcm", "share_of_atoms": 0.4, "formation_energy_eV_per_atom": -0.673, "structure_is_from": "the Materials Project"}, {"formula": "PdGa", "space_group": "P2_13", "share_of_atoms": 0.3, "formation_energy_eV_per_atom": -0.656, "structure_is_from": "the Materials Project"}, {"formula": "ZrPdGa", "space_group": "P2_1/m", "share_of_atoms": 0.3, "formation_energy_eV_per_atom": -0.814, "structure_is_by_analogy": true}], "energy_above_that_mixture_meV_per_atom": -20}, "structure": {"cell": {"a": 6.601, "b": 4.087, "c": 9.884}, "sites": [["Zr", "4c", 0.244, 0.25, 0.1793], ["Pd", "4c", 0.4335, 0.25, 0.9045], ["Ga", "4c", 0.0556, 0.25, 0.8387], ["Ga", "4c", 0.2811, 0.25, 0.4684]], "relaxed_in": "r²SCAN", "before_relaxation": {"source": "a calculated one from the Alexandria database", "space_group": "Pnma", "cell": {"a": 6.657, "b": 4.114, "c": 9.962}, "sites": [["Zr", "4c", 0.2433, 0.25, 0.18], ["Pd", "4c", 0.4332, 0.25, 0.9051], ["Ga", "4c", 0.0555, 0.25, 0.8374], ["Ga", "4c", 0.2822, 0.25, 0.4692]]}}, "notes_on_the_results": {"notes": ["Another structure of this formula, one from OQMD in space group Cmcm, lies 11 meV per atom above the crystal.", "The relaxed crystal is itself among the listed phases, one from Alexandria.", "No lower state came from starting with parallel spins.", "It has no gap, as the valence and conduction bands overlap, by at least 0.43 eV."]}, "run_times": {"relaxation_and_ground_state": ["The learned potential PET-MAD, first guess at the structure, which DFT may not use (16 atoms): 11 s on 4 vCPUs (Intel Xeon).", "r²SCAN single point, 2 runs (16 atoms): 32 s (36 k-points, spin-polarised) and 32 s (126 k-points, light settings) on 4 vCPUs (Intel Xeon).", "r²SCAN single point, 3 runs (16 atoms): from 9 s (336 k-points) to 17 s (126 k-points, spin-polarised, light settings) on 16 vCPUs, summing to 40 s.", "r²SCAN relaxation (16 atoms, 150 k-points, 6 steps): 8 s on 16 vCPUs (AMD EPYC).", "r²SCAN single point with band energies, 2 runs (16 atoms, 168 k-points): 26 s (bands at 174 k-points) and 65 s (bands at 489 k-points) on 16 vCPUs (Intel Xeon).", "r²SCAN single point with band energies, 2 runs (16 atoms, 168 k-points, bands at 14 k-points): 20 to 21 s each on 4 vCPUs (AMD EPYC).", "Together these used 45 vCPU-minutes."]}}